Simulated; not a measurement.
{"formula": "LiCoO2", "space_group": "R-3m", "property": "electric field gradients and quadrupole couplings", "method": {"name": "r²SCAN+U (U = 2.3 eV on Co)", "program": "dft", "known_error": "In our tests on 74 crystals, none a known magnet or with a U, 83 quadrupole couplings lay typically 10% from the measured ones, but small ones can be far off, and in four salts with nearly degenerate d orbitals Fe's Mössbauer splittings were mostly 1.6 to 3 times too large."}, "notes": ["The gradients are for atoms at rest. Vzz is the tensor's principal value of largest size. A coupling is the size of eQVzz/h, for the isotope's tabulated quadrupole moment Q (Stone, IAEA, INDC(NDS)-0833, 2021).", "The remaining notes are on the crystal's structure and ground state.", "In a compound of low-spin Fe, Co or Ni without moments, the gap in r²SCAN+U can be too wide as well as too narrow."], "values": {"sites": {"Li": {"Vzz_1e21_V_per_m2": 0.024, "asymmetry": 0.0, "isotope": "7Li", "quadrupole_coupling_size_MHz": 0.023, "highest_NQR_line_MHz": 0.011}, "Co": {"Vzz_1e21_V_per_m2": 0.043, "asymmetry": 0.0, "Vzz_axis": "along c", "isotope": "59Co", "quadrupole_coupling_size_MHz": 0.434, "highest_NQR_line_MHz": 0.093}, "O": {"Vzz_1e21_V_per_m2": -2.5, "asymmetry": 0.0, "isotope": "17O", "quadrupole_coupling_size_MHz": 1.55, "highest_NQR_line_MHz": 0.465}}}, "structure": {"cell": {"a": 2.807, "c": 14.002}, "sites": [["Li", "3a", 0, 0, 0], ["Co", "3b", 0, 0, 0.5], ["O", "6c", 0, 0, 0.2398]], "relaxed_in": "r²SCAN+U (U = 2.3 eV on Co)", "starting_structure": "a measured one from the Crystallography Open Database"}, "measured": ["The measured quadrupole coupling of its O atoms is 1.47 MHz, for ¹⁷O, at room temperature, by magic-angle-spinning NMR, on a powder (Geng et al., Chemical Communications, 2019)."], "ground_state": {"method": "r²SCAN+U", "program": "dft", "energy_above_hull_meV_per_atom": 0, "magnetic_order": "none"}, "notes_on_the_results": {"notes": ["By Löwdin's projections, Co's d orbitals hold 7.29 electrons, and dxy + dx²−y² − (dxz + dyz)/2 − dz² is −0.06, with z along the axis of Vzz. These counts move charge from anions to cations, so they compare only between sites with like neighbours, and to about 0.03 electron. A positive imbalance makes Vzz more positive, but uneven p orbitals, which aren't counted, often outweigh it."]}, "run_times": {"this_property": ["r²SCAN+U single point with electric field gradients (4 atoms, 1,323 k-points): 7 s on 4 vCPUs (AMD EPYC).", "r²SCAN+U single point (4 atoms, 1,323 k-points): 6 s on 4 vCPUs (AMD EPYC).", "Together these used 52 vCPU-seconds."]}}